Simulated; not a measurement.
{"formula": "Sr3MgNb2O9", "space_group": "P-3m1", "property": "orbital make-up of the electronic states", "method": {"name": "r²SCAN, with Löwdin's projections of the states", "program": "our DFT code", "known_error": "In our tests on 61 crystals, our DFT code and VASP agreed within 0.05 eV on a centre and 1 point on a share nine times in ten, but another choice of orbitals often changes a share by 10 to 60% of itself, and typically moves a centre by 0.1 eV, or by 0.3 for an early metal's d and 0.7 for a metal's p."}, "notes": ["Our DFT code projects the states on free atoms' orbitals, made orthogonal by Löwdin's method, and our own script averages over energy, so counts and shares are approximate.", "A shell's centre is the mean energy of the middle 80% of its filled states, over all its element's atoms, and its marks are the means around their 10% and 90% points. Its count includes its share of the bonds, so a formally empty shell has one too.", "What a shell has below the lowest energy that is counted, as in the 2s bands of N, O and F, is left out, so its count can be short.", "Energies are from the valence-band top, and states are counted down to −12 eV. A shell may have gaps between its marks, so its centre is a mean and needn't be a level. Weight in a distant band can pull a mark far out, and the centre too.", "The shares of the highest filled and the lowest empty state are means over any states that are degenerate with them. Those within 0.3 eV can differ, since a flatter band nearby can outweigh that state.", "The rest of the states lies in shells that aren't named, such as most elements' outer s, or in no orbital, as between the atoms. Most metals' empty p shells aren't projected on, so their neighbours' counts and shares take in part of that weight.", "The empty d shell of Sr is projected on for the shares, and not for the counts.", "The d shell of Sr is wide enough to take in part of the neighbours' states, so its weight in the filled states can be too high.", "The remaining notes are on the crystal's structure and ground state.", "In a wide-gap oxide of Ti, V, Nb, Ta, Mo or W, the gap in r²SCAN is typically 0 to 15% below the measured edge of absorption, by our tests."], "values": {"filled_shells": {"Nb 4d": {"electrons_per_atom": 2.6, "centre_eV": -3.64, "lower_mark_eV": -4.6, "upper_mark_eV": -2.4}, "O 2p": {"electrons_per_atom": 5.1, "centre_eV": -2.06, "lower_mark_eV": -4.1, "upper_mark_eV": -0.6}}, "shares_within_0.3_eV_of_the_valence_band_top_percent": {"O 2p": 98, "Sr 4d": 2, "the rest": 1}, "shares_within_0.3_eV_of_the_conduction_band_bottom_percent": {"Nb 4d": 72, "O 2p": 16, "Sr 4d": 7, "the rest": 5}, "shares_of_the_highest_filled_state_percent": {"O 2p": 99, "the rest": 1}, "shares_of_the_lowest_empty_state_percent": {"Nb 4d": 72, "O 2p": 14, "Sr 4d": 7, "the rest": 7}}, "structure": {"cell": {"a": 5.66, "c": 6.948}, "sites": [["Sr", "1a", 0, 0, 0], ["Sr", "2d", "1/3", "2/3", 0.3323], ["Mg", "1b", 0, 0, 0.5], ["Nb", "2d", "1/3", "2/3", 0.8189], ["O", "3e", 0.5, 0, 0], ["O", "6i", 0.169, 0.831, 0.6717]], "relaxed_in": "r²SCAN", "starting_structure": "a calculated one, made by putting other elements into a structure from the Materials Project or the Crystallography Open Database and relaxing it with the learned potential PET-OMat"}, "ground_state": {"method": "r²SCAN", "program": "our DFT code", "energy_above_hull_meV_per_atom": 11, "magnetic_order": "none"}, "notes_on_the_results": {"notes": ["The remaining notes are on the crystal's structure and ground state.", "The crystal lies 11 meV per atom above another structure of this formula, one from our own calculations in space group P-3c1."]}, "run_times": {"this_property": ["Our DFT code, r²SCAN single point with density of states, 2 runs (15 atoms, 100 k-points, 1,152-point k-mesh for the density of states): 13 to 16 s each on 16 vCPUs (AMD EPYC).", "Of these, the runs added for the analysis of the shells (methods run: r²SCAN) used 4.3 vCPU-minutes.", "Of these, the runs added for the analysis of the band edges (methods run: r²SCAN) used 3.5 vCPU-minutes.", "A calculation may also rest on runs that weren't added for it."]}}